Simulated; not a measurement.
{"material": "amorphous Si₂₉Se₇₁", "nominal_atomic_percent": {"Se": 71.0, "Si": 29.0}, "how_its_cells_were_made": "A learned potential (a NEP) cooled 6 melts of about 100 atoms (starting temperature 1200 K) at 0.7 K/ps, under 0.3 GPa, and another, PET-MAD, annealed them. VASP, in r²SCAN+rVV10 without spin, then relaxed each glass's atoms and volume at 0 K. The melts were cooled under a load, which was chosen to bring six trial glasses near their measured densities. So fast a quench leaves more disorder than a real glass has, and the composition may really crystallise or unmix.", "cell": "Number 2 of 6. One cell's values scatter about the glass's.", "atoms_in_the_cell": {"Se": 71, "Si": 29}, "structure": {"method": "A learned potential's quench, last relaxed in r²SCAN+rVV10 by our DFT code.", "cubic_cell_side_angstrom": 14.546, "positions_angstrom": {"Se": [[5.86, 12.05, 3.84], [10.46, 2.03, 5.11], [10.62, 0.97, 1.74], [11.18, 6.98, 7.64], [4.46, 14.41, 1.62], [4.68, 1.27, 11.81], [3.76, 6.74, 4.4], [14.47, 5.56, 12.65], [9.96, 10.04, 9.12], [3.39, 4.72, 11.35], [9.34, 2.14, 10.44], [5.26, 12.15, 12.71], [9.62, 4.54, 2.78], [2.18, 14.04, 10.56], [5.97, 8.8, 13.58], [2.35, 9.92, 7.09], [13.39, 10.05, 7.93], [11.7, 5.25, 14.19], [0.73, 13.43, 1.06], [7.26, 14.24, 10.08], [8.78, 3.46, 13.66], [11.62, 8.69, 0.97], [6.45, 3.51, 9.39], [10.64, 4.15, 10.52], [9.3, 13.73, 6.89], [14.53, 6.75, 1.74], [12.36, 0.47, 9.15], [0.32, 10.02, 14.13], [11.49, 12.29, 2.14], [5.66, 7.31, 7.63], [12.09, 11.97, 11.75], [4.87, 8.85, 4.38], [0.05, 10.16, 3.11], [0.19, 7.11, 5.98], [1.27, 7.46, 9.53], [2.97, 9.94, 10.94], [0.21, 3.07, 6.2], [7.95, 6.78, 11.49], [10.22, 13.42, 12.01], [0.38, 2.79, 10.18], [6.73, 9.97, 9.95], [7.54, 0.27, 13.91], [3.39, 10.77, 1.42], [14.15, 5.77, 9.42], [12.24, 8.36, 11.18], [0.47, 0.77, 11.55], [8.51, 6.98, 0.75], [2.42, 4.22, 0.48], [8.52, 10.0, 2.43], [1.84, 1.77, 3.25], [2.9, 7.49, 13.93], [4.45, 1.1, 7.87], [5.82, 4.95, 14.22], [1.52, 2.3, 13.55], [7.82, 12.91, 0.75], [13.55, 14.51, 4.29], [3.19, 4.66, 7.66], [7.77, 10.18, 6.18], [9.19, 10.15, 12.86], [2.29, 12.76, 4.41], [7.38, 0.92, 3.64], [10.21, 12.93, 4.61], [12.17, 1.8, 12.83], [11.2, 9.35, 4.62], [4.43, 12.33, 8.81], [8.15, 6.99, 4.79], [0.73, 12.58, 9.27], [13.18, 3.56, 2.81], [11.05, 13.18, 8.31], [5.96, 4.0, 5.67], [12.62, 3.95, 6.7]], "Si": [[0.59, 8.61, 7.68], [5.02, 3.29, 7.61], [9.63, 5.01, 0.57], [1.16, 11.19, 1.38], [6.5, 13.76, 2.44], [0.98, 14.19, 3.21], [7.49, 8.99, 11.87], [11.81, 8.74, 8.95], [10.81, 10.25, 2.5], [3.77, 5.43, 13.48], [5.71, 1.39, 9.76], [7.06, 6.78, 13.59], [6.21, 14.14, 12.14], [2.48, 11.14, 9.03], [10.87, 3.69, 12.74], [6.58, 8.29, 5.8], [11.1, 0.77, 11.05], [11.04, 2.78, 3.04], [13.25, 6.03, 7.32], [4.63, 5.78, 6.29], [1.14, 6.14, 14.48], [1.33, 3.91, 11.92], [13.83, 8.95, 1.32], [4.92, 11.13, 10.69], [10.8, 10.15, 11.26], [8.96, 9.13, 4.5], [14.31, 2.12, 4.16], [3.91, 12.52, 2.8], [9.63, 0.39, 3.73]]}}, "density": {"method": "The volume that VASP's r²SCAN+rVV10 gave after the learned potential's quench.", "known_error": "It was about 4% under the measured density in 32 chalcogenide glasses and films.", "g_per_cm3": 3.46}, "thermal_conductivity": {"method": "Calculated by the harmonic theory of Allen and Feldman, in r²SCAN+rVV10 without spin, by our plane-wave PAW DFT code. That relaxed the cell's atoms again at its volume, to 0.003 eV/Å, and found its force constants by perturbation theory, at 300 eV and Γ. They were interpolated to 4×4×4 wavevectors, with the long-ranged forces of the Born charges. A mode's diffusivity sums its couplings to the others by the heat flux, and we gave that sum's delta function a Gaussian's standard deviation of 0.47 meV, which is four spacings of the lower half of the modes. The modes have Bose–Einstein statistics, and the structure is frozen at every temperature. Anharmonicity, the long free paths of sound waves, any electrons' heat and a film's interfaces are left out.", "known_error": "It usually reads low, and it failed its check on changes. For about 35 chalcogenide glasses and films at room temperature, it gave a median of about 0.75 of the measured value, and 0.6 to 1.15 for eight in ten. Most bulk selenides read about 0.7, as did Ge₂Sb₂Te₅, the best-measured film, while one laboratory's films and two Te-rich glasses mostly read high. It followed the changes among bulk Ge–Ga–Se glasses, but among like tellurides it did worse than assuming none. Other temperatures are unchecked, and many such glasses soften or crystallise below 600 K.", "at_300_k_w_per_m_k": 0.167, "along_x_y_and_z_at_300_k_w_per_m_k": [0.203, 0.194, 0.105], "by_temperature_w_per_m_k": {"100 K": 0.131, "150 K": 0.147, "200 K": 0.157, "250 K": 0.163, "300 K": 0.167, "400 K": 0.172, "500 K": 0.175, "600 K": 0.176}}, "dielectric_response": {"method": "Perturbation theory in r²SCAN+rVV10 by our DFT code, on one shifted k-point, with the ions' part from the harmonic modes at Γ. One soft mode can dominate that part in a cell.", "known_error": "These weren't checked against measurements, and defect levels in a quenched cell's gap can inflate them. In 99 chalcogenide cells the electronic constant was a median 6% above that of a method in VASP, and the static one 9%.", "electronic_dielectric_constant": 5.06, "static_dielectric_constant": 6.97, "mean_born_charges_e": {"Se": -0.92, "Si": 2.25}}, "run_times": ["r²SCAN+rVV10 relaxation, perturbation theory with a field and Allen–Feldman sums in our DFT code (100 atoms): 851 s on 16 vCPUs (AMD EPYC)."]}